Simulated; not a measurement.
{"formula": "RbLiMgO2", "space_group": "C2/m", "property": "relaxed structure and formation energy", "method": {"name": "r²SCAN", "program": "dft", "known_error": "On oxides and halides in our tests, it missed measured formation enthalpies by 0.07 eV per atom and volumes by 1% on average. Its competing phases and elements may have used any of our builds. Put on one zero, their energies agreed within 0.13 meV per atom in nine of ten, but about one magnetic run in fifty ended in another state."}, "notes": ["The hull is built from a list of measured and predicted phases of these elements, in the same method. Most of those were relaxed by a learned potential and then loosely by DFT, which in a few left the potential's cell as it was.", "A label such as O1 counts that element's sites, in the structure's order.", "The formation energy is relative to bcc Rb, bcc Li, hcp Mg and O₂ molecules.", "The gap in r²SCAN is typically 20 to 30% too narrow, by our tests."], "values": {"formation_energy_eV_per_atom": -2.1, "energy_above_hull_meV_per_atom": 3, "cohesive_energy_eV_per_atom": 4.04, "band_gap_eV": 4.1, "gap_is_direct": false, "least_direct_gap_eV": 4.17, "density_g_per_cm3": 3.56, "volume_Å3_per_atom": 13.89, "magnetic_order": "none", "dimensions_of_bonding": 3, "is_polar": false, "nearest_neighbours_Å": {"Li–O": 1.92, "Mg–O": 1.97, "Rb–O": 3.03}, "neighbours": {"Rb": "7 O at 3.03 to 3.09 Å [1 more O at 3.61 Å]", "Li": "4 O (2 at 1.92, 1 at 1.99 and 1 at 2.18 Å) [LiO₄ tetrahedron, uneven bonds, angles 99 to 124°]", "Mg": "4 O (2 at 1.97, 1 at 1.99 and 1 at 2.03 Å) [MgO₄, with angles of 98, 103, 115 and 118°]", "O1": "3 Li (2 at 1.92 and 1 at 1.99 Å), 2 Mg at 1.99 and 2.03 Å and 2 Rb at 3.03 Å", "O2": "2 Mg at 1.97 Å (118° apart), 1 Li at 2.18 Å and 5 Rb (2 at 3.04, 1 at 3.06 and 2 at 3.09 Å)"}, "shortest_distances_of_other_pairs_Å": {"Li–Li": 2.35, "Li–Mg": 2.57, "Mg–Mg": 2.65, "Rb–Li": 3.13, "Rb–Rb": 3.24, "Rb–Mg": 3.29}, "lowest_mixture_of_other_formulas": [{"formula": "Rb6MgO4", "space_group": "P6_3mc", "share_of_atoms": 0.367, "formation_energy_eV_per_atom": -1.413, "structure_is_by_analogy": true}, {"formula": "MgO", "space_group": "Fm-3m", "share_of_atoms": 0.333, "formation_energy_eV_per_atom": -2.973, "structure_is_from": "the Materials Project"}, {"formula": "Li2O", "space_group": "Fm-3m", "share_of_atoms": 0.3, "formation_energy_eV_per_atom": -1.982, "structure_is_from": "the Materials Project"}], "energy_above_that_mixture_meV_per_atom": 3}, "structure": {"cell": {"a": 10.89, "b": 3.391, "c": 8.485, "beta": 117.55}, "sites": [["Rb", "4i", 0.1648, 1, 0.1322], ["Li", "4i", 0.3339, 1, 0.5468], ["Mg", "4i", 0.0344, 1, 0.6714], ["O", "4i", 0.1524, 1, 0.5497], ["O", "4i", 0.4685, 1, 0.2113]], "relaxed_in": "r²SCAN", "before_relaxation": {"source": "a calculated one from the Open Quantum Materials Database", "space_group": "P-1", "cell": {"a": 3.454, "b": 5.687, "c": 7.808, "alpha": 79.72, "beta": 89.25, "gamma": 72.37}, "sites": [["Rb", "2i", 0.1667, 0.1841, 0.1449], ["Li", "2i", 0.1863, 0.1249, 0.5442], ["Mg", "2i", 0.4539, 0.6017, 0.3315], ["O", "2i", 0.1052, 0.273, 0.7768], ["O", "2i", 0.3706, 0.7555, 0.5528]]}}, "notes_on_the_results": {"notes": ["DFT reaches this structure both by itself and after a learned potential has taken the relaxation's first steps. No distortion of lower symmetry was looked for, except any that an order of spins or orbitals brings, so the crystal may be unstable against one.", "The crystal's relaxation began in space group P-1 with 10 atoms in the primitive cell, and ended within 0.03 Å of the higher symmetry of space group C2/m.", "Through its 4 O, Li shares edges with 2 Li and 2 Mg, and corners with 2 Li (Li–O–Li 124°) and 4 Mg. Through its 4 O, Mg shares edges with 2 Li and 1 Mg, and corners with 4 Li and 2 Mg (Mg–O–Mg 118°). That count leaves out Rb.", "Another structure of this formula, one from OQMD in space group P-1, lies 3 meV per atom above the crystal, which counts as a tie, and its volume is about 3% larger.", "No moments survive from a start with parallel spins.", "The band gap is indirect, from a point near k = (0.01, 0.33, −0.5) to Γ. The least direct gap lies at Γ. Here k is in the reciprocal axes of the conventional cell."]}, "run_times": {"relaxation_and_ground_state": ["The learned potential PET-MAD, first guess at the structure, which DFT may not use (10 atoms): 15 s on 4 vCPUs (Intel Xeon).", "r²SCAN single point, 2 runs (10 atoms, spin-polarised): 11 s (72 k-points) and 11 s (80 k-points) on 4 vCPUs (AMD EPYC).", "r²SCAN relaxation, 5 runs (10 atoms): from 6 s (84 k-points, 4 steps) to 17 s (80 k-points, 13 steps) on 16 vCPUs (AMD EPYC), summing to 47 s.", "r²SCAN relaxation (10 atoms, 48 k-points, 4 steps): 8 s on 4 vCPUs (AMD EPYC).", "r²SCAN single point with band energies (10 atoms, 80 k-points, bands at 257 k-points): 8 s on 16 vCPUs (AMD EPYC).", "r²SCAN single point with band energies, 2 runs (10 atoms, 80 k-points): 7 s (bands at 60 k-points) and 9 s (bands at 15 k-points) on 4 vCPUs.", "Together these used 19 vCPU-minutes."]}}